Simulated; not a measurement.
{"formula": "LiMn3(HSeO3)6(SeO3)2", "space_group": "R-3", "property": "Bader charges", "method": {"name": "r²SCAN+U (U = 1.7 eV on Mn), with Bader's analysis of the density", "program": "our DFT code", "known_error": "In our tests on over 100 crystals, our DFT code's and VASP's mean charges of an element differed by 0.01 e in the median, and by about 0.3 e at most, in perchlorates, where our DFT code's match a calculation with all the electrons."}, "notes": ["Sites are numbered by element in the order of the structure's list, and are given only where an element's atoms differ by 0.05 e or more.", "A Bader charge is not an oxidation state: in a salt it's usually smaller, and in an alloy it also counts how the atoms share the space.", "Our own script averages the atoms' charges, and gives any maximum of the density on a bond between two like atoms of a non-metal or metalloid to those atoms.", "The remaining notes are on the crystal's structure and ground state.", "In our tests on oxides, the gap in r²SCAN with a U missed measured ones by 0.5 eV on average, and was about as often too wide as too narrow.", "r²SCAN+U can choose the wrong magnetic order, or give one to a crystal that really has none."], "values": {"mean_charges_e": {"Li": 0.92, "Mn": 1.9, "H": 0.64, "Se": 2.1, "O": -1.14}, "charges_of_unlike_sites_e": {"O1": -1.15, "O2": -1.12, "O3": -1.11, "O4": -1.17}, "mean_basin_volumes_Å3": {"Li": 3.2, "Mn": 8.0, "H": 1.5, "Se": 16.3, "O": 15.4}}, "structure": {"cell": {"a": 11.136, "c": 14.955}, "sites": [["Li", "3a", 0, 0, 0], ["Mn", "9e", 0.5, 0, 0], ["H", "18f", 0.0869, 0.2571, 0.9086], ["Se", "6c", 0, 0, 0.3294], ["Se", "18f", 0.0368, 0.2844, 0.1182], ["O", "18f", -0.0009, 0.2758, 0.2269], ["O", "18f", 0.0117, 0.745, 0.2546], ["O", "18f", 0.0537, 0.1528, 0.3849], ["O", "18f", 0.072, 0.8902, 0.9182]], "relaxed_in": "r²SCAN+U (U = 1.7 eV on Mn)", "starting_structure": "a measured one from the Crystallography Open Database"}, "ground_state": {"method": "r²SCAN+U", "program": "our DFT code", "energy_above_hull_meV_per_atom": 0, "magnetic_order": "ferromagnetic"}, "run_times": {"this_property": ["Our DFT code, r²SCAN+U single point with Bader charges (42 atoms, 128 k-points, spin-polarised): 91 s on 16 vCPUs (AMD EPYC)."]}}